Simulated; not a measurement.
{"property": "adsorption energy", "adsorbate": "SiMe3(NEt2)", "adsorbate_name": "(diethylamino)trimethylsilane", "adsorbate_formula": "C7H19NSi", "surface": "bare Cu(111)", "series": ["Adsorption of trimethylsilyl compounds, Me3SiX, on bare Cu(111), changing the group X", "Adsorption of SiMe3(NEt2) on the close-packed faces of bare metals, changing the metal", "Adsorption of SiMe3(NEt2) on the metals, nitrides and oxides that meet in selective deposition, changing the surface"], "definition": "The energy of the slab with one adsorbate, less those of the relaxed clean slab and the free adsorbate, so that a negative one means binding. It has no zero-point, thermal or spin–orbit term.", "method": "Plane-wave PAW DFT, with a dipole correction and Gaussian smearing of 0.2 eV, extrapolated to none. r²SCAN+rVV10 relaxed the slabs at a cutoff of 570 eV with a shifted 2×2 mesh, and their energies are single points with a shifted 4×4 mesh. rev-vdW-DF2 and vdW-DF2 each relaxed the lowest structure and its references again, with no search of its own (so a looser form may be lower in it) and with the slab scaled to its own lattice, at 510 eV (570 for vdW-DF2). The free adsorbate is in a box, at Γ with 0.01 eV of smearing, relaxed from a conformer that the learned potential OrbMol chose. The DFT code's cutoffs are the middle of a smooth edge, and its single points have its search for lower electronic states. The slab's runs have no spin.", "slab": "The slab was cut from the bulk crystal, with 4 atomic layers. The lowest 2 are held at the bulk's places. Its cell has 64 Cu, and one adsorbate on one side, which is 1.14 per nm².", "search": "The learned potential PET-MAD with D3 and another learned potential proposed poses from 240 starts and 48 further moves. DFT took a few steps in 10 trials, and went on to relax 4. The search was for the whole molecule, and didn't look for its reactions, whose products may lie much lower. Starts were put in contact, so a barrier may lie between the gas and a structure here.", "known_errors": "Against 16 measured energies of NH₃ and small organic molecules on Cu, Ag, Au and Pt, r²SCAN+rVV10 failed our check. It missed them by 0.22 eV on average (31% of their mean), always binding too strongly, and changes between like cases by 0.22 eV (42%). The other methods' errors in the energies were 11% in rev-vdW-DF2, 34% in vdW-DF2 and 55% in RPBE (4 cases). None of those adsorbates had Si. Against the RPA on its own structures, on Cu, Ru, Mo and TiN, r²SCAN+rVV10 bound molecules more strongly by 0.42 eV on average (44%, in 38 cases), and atoms and radicals by 0.45 eV (12%, in 17). rev-vdW-DF2 did so by 21% and 13%. In 70 random cases, two searches that were at least as thorough as this one differed by over 0.05 eV in five (by up to 1.2 eV, or about 50%), and in a sixth only one of them found a minimum with the molecule whole. So a lower structure is missed in a few per cent or more. In 25 cases, 1.3 to 2 times the area moved the energy by 0.02 eV on average (1%), and 0.19 at most. On ten metallic faces two more held layers moved CO's and O's energies by 0.06 eV on average (2%), and by 0.13 at most.", "adsorption_energy_eV": {"r²SCAN+rVV10": -0.9, "rev-vdW-DF2": -0.71, "vdW-DF2": -0.59}, "agreement": "The 3 functionals agree on the sign. They span 0.31 eV, or 34% of r²SCAN+rVV10's value.", "log10_of_the_desorption_rate_per_s": {"about": "Only an estimate, which takes the binding energy for the barrier. Its prefactor of 1e16 per second is assumed, and could be off by two or three powers of ten. Each 0.1 eV of error in the energy is about another, and r²SCAN+rVV10 mostly binds too strongly, so the true rate is probably higher, and may lie outside the range. A reaction may come first.", "150 °C": {"r²SCAN+rVV10": 5, "range_over_the_functionals": [5, 9]}, "300 °C": {"r²SCAN+rVV10": 8, "range_over_the_functionals": [8, 11]}}, "in_r²SCAN+rVV10": {"geometry": {"about": "A bond here is a distance within 0.4 Å of the sum of two covalent radii, or 0.3 Å with H, and a partial one within about 0.7 Å.", "binding": "Its H is near enough to the surface's Cu for a long or partial bond.", "bonds_to_the_surface": {"adsorbate H (which had bonds to 1 C) to surface Cu": {"ang": [2.02], "bond_index_ICOBI": [0.04]}}, "height_of_its_lowest_C_over_the_outermost_Cu_ang": 3.06, "its_most_changed_bonds_free_and_adsorbed_ang": {"C–H": [[1.096, 1.138], [1.092, 1.098], [1.092, 1.098], [1.091, 1.095]], "Si–N": [[1.728, 1.745]], "C–N": [[1.454, 1.437], [1.457, 1.461]]}, "largest_move_in_the_slab_but_for_H_ang": {"Cu": 0.03}, "shortest_distance_to_its_periodic_images_ang": 3.35}, "parts_of_the_energy_eV": {"straining_the_slab": 0.01, "straining_the_adsorbate": 0.07, "between_its_periodic_images_without_the_slab": -0.03, "joining_the_two_in_those_shapes": -0.95}, "rVV10's_term_within_the_whole_eV": -0.63, "bader_charges_e": {"net_on_the_adsorbate's_atoms": -0.01, "at_its_closest_bonds_before_and_after": {"adsorbate H (which had bonds to 1 C)": [-0.02, -0.06], "surface Cu": [-0.03, 0.01]}}, "dipole_of_the_free_adsorbate_debye": 0.35, "work_function_clean_and_covered_eV": [4.93, 4.12], "d_band_centre_of_the_clean_site_from_the_fermi_level_eV": {"Cu": -2.6}, "structure": {"about": "In Å, from the slab's nearest atom, with z along the outward normal.", "cell_ang": [[10.07, 0.0, 0.0], [-5.035, 8.721, 0.0], [0.0, 0.0, 27.0]], "adsorbate": ["Si -1.99 1.41 4.25", "C -2.28 1.57 6.09", "H -1.54 2.21 6.57", "H -2.24 0.59 6.57", "H -3.26 2.00 6.28", "C -2.14 3.11 3.48", "H -1.42 3.82 3.90", "H -1.96 3.07 2.40", "H -3.14 3.53 3.62", "C -3.26 0.27 3.50", "H -3.14 0.17 2.42", "H -4.26 0.68 3.67", "H -3.23 -0.74 3.94", "C 1.48 2.26 3.29", "C 0.75 1.53 4.41", "N -0.40 0.74 3.98", "C -0.13 -0.31 3.04", "C 0.99 -1.26 3.43", "H 2.29 2.87 3.68", "H 1.91 1.56 2.56", "H 0.79 2.92 2.74", "H 1.47 0.89 4.95", "H 0.40 2.26 5.15", "H -1.05 -0.88 2.87", "H 0.14 0.11 2.01", "H 1.97 -0.78 3.43", "H 0.81 -1.68 4.42", "H 1.04 -2.08 2.71"], "nearest_atoms_of_the_slab": ["Cu 0.00 0.00 0.00", "Cu -2.53 0.00 -0.04", "Cu -1.26 2.19 -0.04", "Cu 1.26 -2.19 -0.03", "Cu 1.26 2.19 -0.03", "Cu -2.52 4.36 -0.02", "Cu 2.52 0.00 -0.04", "Cu -5.04 0.00 -0.03", "Cu -3.78 2.18 -0.03", "Cu -1.27 -2.19 -0.04", "Cu 0.00 4.37 -0.03", "Cu 3.78 2.18 -0.03", "Cu -3.78 -2.18 -0.02", "Cu 2.52 4.36 -0.02", "Cu 0.00 -4.36 -0.02", "Cu 3.78 -2.18 -0.02"]}}, "as_the_other_functionals_relaxed_it": {"rev-vdW-DF2": {"lattice_longer_by_percent": 1.3, "distance_from_its_H_to_Cu_ang": 2.12}, "vdW-DF2": {"lattice_longer_by_percent": 5.4, "binding": "No atom of it is within bonding distance of the surface, and it has no ordinary hydrogen bond.", "distance_from_its_H_to_Cu_ang": 2.44}}, "orbital_levels_from_the_vacuum_eV": {"about": "An empty level within 1.2 eV of the vacuum is left out.", "r²SCAN+rVV10": {"free_adsorbate": {"highest_filled": -4.85}}}, "runs_below": "They are those on the slab with its adsorbate, and any that ran out of memory. The references' had like inputs, and are left out with their warnings. The first steps were stopped after six on purpose, which the DFT code can call a failure.", "run_times": ["relaxations with a learned potential, and not DFT (92 atoms): 47 s on one shared H100.", "search for poses with the learned potential PET-MAD-S 1.6.0 and D3 (92 atoms): 1,041 s on 16 vCPUs (Intel Xeon).", "r²SCAN+rVV10 first steps from several poses in the DFT code, 3 runs (92 atoms): 388 to 1,039 s each on 8 vCPUs (AMD EPYC, Intel Xeon).", "r²SCAN+rVV10 relaxation, 3 runs (92 atoms): 59 to 372 s each on 8 vCPUs (AMD EPYC).", "r²SCAN+rVV10 single point, 5 runs (92 atoms): 180 to 547 s each on 16 vCPUs (AMD EPYC).", "rev-vdW-DF2 relaxation (92 atoms): 135 s on 8 vCPUs (AMD EPYC).", "rev-vdW-DF2 single point (92 atoms): 90 s on 16 vCPUs (AMD EPYC).", "vdW-DF2 relaxation (92 atoms): 438 s on 8 vCPUs (Intel Xeon).", "vdW-DF2 single point (92 atoms): 87 s on 16 vCPUs (AMD EPYC)."]}